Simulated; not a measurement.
{"property": "adsorption energy", "adsorbate": "BCl3", "adsorbate_name": "boron trichloride", "adsorbate_formula": "BCl3", "surface": "bare tetragonal W₂N(001), of the β-Mo₂N type", "series": ["Adsorption of BCl3 on the bare (100) faces of cubic nitrides and carbides, changing the compound"], "definition": "The energy of the slab with one adsorbate, less those of the relaxed clean slab and the free adsorbate, so that a negative one means binding. It has no zero-point, thermal or spin–orbit term.", "method": "Plane-wave PAW DFT, with a dipole correction and Gaussian smearing of 0.2 eV, extrapolated to none. r²SCAN+rVV10 relaxed the slabs at a cutoff of 570 eV with a shifted 2×2 mesh, and their energies are single points with a Γ-centred 3×3 mesh. rev-vdW-DF2 and vdW-DF2 each relaxed the lowest structure and its references again, with no search of its own (so a looser form may be lower in it) and with the slab scaled to its own lattice, at 510 eV (570 for vdW-DF2). The free adsorbate is in a box, at Γ with 0.01 eV of smearing. The DFT code's cutoffs are the middle of a smooth edge, and its single points have its search for lower electronic states. The slab's runs have no spin.", "slab": "The slab was cut from the bulk crystal, with 4 atomic layers. The lowest 2 are held at the bulk's places. The best arrangements from annealing with the learned potential PET-MAD-S were at most 0.01 eV lower in DFT. Its cell has 64 W and 32 N, and one adsorbate on one side, which is 0.68 per nm².", "search": "The learned potential PET-MAD with D3 and another learned potential proposed poses from 208 starts and 48 further moves. DFT took a few steps in 10 trials, and went on to relax 5. The search was for the whole molecule, and didn't look for its reactions, whose products may lie much lower. Starts were put in contact, so a barrier may lie between the gas and a structure here.", "known_errors": "Against 5 measured energies of small molecules on RuO₂, IrO₂ and TiN, r²SCAN+rVV10 failed our check. It missed them by 0.47 eV on average (41% of their mean), mostly binding too strongly. The other methods' errors in the energies were 31% in rev-vdW-DF2, 17% in vdW-DF2 and 36% in RPBE. None of those adsorbates had B or Cl. Against the RPA on its own structures, on Cu, Ru, Mo and TiN, r²SCAN+rVV10 bound molecules more strongly by 0.42 eV on average (44%, in 38 cases), and atoms and radicals by 0.45 eV (12%, in 17). rev-vdW-DF2 did so by 21% and 13%. In 70 random cases, two searches that were at least as thorough as this one differed by over 0.05 eV in five (by up to 1.2 eV, or about 50%), and in a sixth only one of them found a minimum with the molecule whole. So a lower structure is missed in a few per cent or more. In 25 cases, 1.3 to 2 times the area moved the energy by 0.02 eV on average (1%), and 0.19 at most. On ten metallic faces two more held layers moved CO's and O's energies by 0.06 eV on average (2%), and by 0.13 at most.", "notes": ["This ordered crystal is a model of the cubic phase, whose N atoms are disordered.", "The energies here count from a higher, metastable form."], "adsorption_energy_eV": {"r²SCAN+rVV10": -2.96, "rev-vdW-DF2": -2.57, "vdW-DF2": null}, "why_null": {"vdW-DF2": "It didn't keep this form in that functional. It is split into BCl (bonded to the surface's W) and 2 × Cl (bonded to the surface's W). Within the adsorbate 2 B–Cl bonds opened."}, "agreement": "The 2 functionals agree on the sign. They span 0.39 eV, or 13% of r²SCAN+rVV10's value.", "log10_of_the_desorption_rate_per_s": {"about": "Only an estimate, which takes the binding energy for the barrier. Its prefactor of 1e16 per second is assumed, and could be off by two or three powers of ten. Each 0.1 eV of error in the energy is about another, and r²SCAN+rVV10 mostly binds too strongly, so the true rate is probably higher, and may lie outside the range. A reaction may come first.", "150 °C": {"r²SCAN+rVV10": -19, "range_over_the_functionals": [-19, -15]}, "300 °C": {"r²SCAN+rVV10": -10, "range_over_the_functionals": [-10, -7]}}, "in_r²SCAN+rVV10": {"geometry": {"about": "A bond here is a distance within 0.4 Å of the sum of two covalent radii, or 0.3 Å with H.", "binding": "Its B is bonded to 1 W of the surface; 2 of its Cl are each bonded to 1 W of the surface.", "bonds_to_the_surface": {"adsorbate B (which had bonds to 3 Cl) to surface W (which had 2 N among its neighbours)": {"ang": [2.29], "bond_index_ICOBI": [0.71]}, "adsorbate Cl (which had bonds to 1 B) to surface W (which had 3 N among its neighbours)": {"ang": [2.48, 2.48], "bond_index_ICOBI": [0.46, 0.46]}}, "height_of_its_lowest_B_over_the_outermost_N_and_W_ang": 1.98, "its_most_changed_bonds_free_and_adsorbed_ang": {"B–Cl": [[1.739, 2.047], [1.739, 2.044], [1.739, 1.802]]}, "angles_free_and_adsorbed_deg": {"at its bonded B": [[120.0, 120.0, 120.0], [98.9, 106.6, 106.7]]}, "largest_move_in_the_slab_but_for_H_ang": {"N": 0.15}, "shortest_distance_to_its_periodic_images_ang": 9.33}, "parts_of_the_energy_eV": {"straining_the_slab": 0.26, "straining_the_adsorbate": 3.15, "joining_the_two_in_those_shapes": -6.37}, "rVV10's_term_within_the_whole_eV": -0.48, "bader_charges_e": {"net_on_the_adsorbate's_atoms": -1.0, "at_its_closest_bonds_before_and_after": {"adsorbate B (which had bonds to 3 Cl)": [2.12, 1.04], "surface W (which had 2 N among its neighbours)": [0.65, 0.88], "adsorbate Cl (which had bonds to 1 B)": [-0.71, -0.64], "surface W (which had 3 N among its neighbours)": [1.0, 1.17]}}, "dipole_of_the_free_adsorbate_debye": 0.0, "work_function_clean_and_covered_eV": [3.88, 4.36], "d_band_centre_of_the_clean_site_from_the_fermi_level_eV": {"W": -0.26}, "vibrations": {"about": "Harmonic and unscaled. The slab is fixed but for atoms bonded to the adsorbate (unless 6.5 or more times as heavy as their partner), so some modes are partly the slab's. The zero-point change is with all of it fixed. The adsorbed list has only modes with over 12% of their kinetic energy on the adsorbate. Modes against the surface are rough, and those under 100 cm⁻¹ aren't listed.", "free_per_cm": [956, 953, 471, 455, 254, 254], "adsorbed_per_cm": [769, 478, 376, 269, 249, 242, 209, 190, 182, 175, 134, 118, 108], "change_of_zero_point_energy_on_adsorption_eV": -0.01}, "other_relaxed_structures": [{"binding": "Its B is bonded to 1 W of the surface; 3 of its Cl are each bonded to 1 W of the surface.", "closest_bonds": ["adsorbate B (which had bonds to 3 Cl) to surface W (which had 3 N among its neighbours), 2.22 Å", "adsorbate Cl (which had bonds to 1 B) to surface W (which had 3 N among its neighbours), 2.55 Å"], "energy_from_the_same_zero_eV": -2.91}, {"binding": "It is split into BCl2 (bonded to the surface's W) and Cl (bonded to the surface's W). Within the adsorbate 1 B–Cl bond opened.", "energy_from_the_same_zero_eV": -2.9}], "structure": {"about": "In Å, from the slab's nearest atom, with z along the outward normal.", "cell_ang": [[12.103, 0.0, 0.0], [0.0, 12.103, 0.0], [0.0, 0.0, 27.0]], "adsorbate": ["B 0.43 0.43 2.20", "Cl 0.24 2.44 2.54", "Cl -0.41 -0.40 3.56", "Cl 2.44 0.24 2.54"], "nearest_atoms_of_the_slab": ["W 0.00 0.00 0.00", "W 0.03 3.02 0.14", "W 3.02 0.03 0.14", "N -1.55 1.49 0.22", "N 1.50 -1.56 0.22", "N 1.53 4.55 0.35", "N 4.55 1.53 0.35", "W 3.06 3.05 -0.02", "W 1.50 1.50 -1.62", "W -3.11 -0.05 0.08"]}}, "as_the_other_functionals_relaxed_it": {"rev-vdW-DF2": {"lattice_longer_by_percent": 0.4, "bond_from_its_B_to_W_ang": 2.29}}, "orbital_levels_from_the_vacuum_eV": {"about": "An empty level within 1.2 eV of the vacuum is left out.", "r²SCAN+rVV10": {"free_adsorbate": {"highest_filled": -8.0, "lowest_empty": -2.4}}}, "runs_below": "They are those on the slab with its adsorbate, and any that ran out of memory. The references' had like inputs, and are left out with their warnings. The first steps were stopped after six on purpose, which the DFT code can call a failure.", "run_times": ["relaxations with a learned potential, and not DFT (100 atoms): 33 s on one shared H100.", "search for poses with the learned potential PET-MAD-S 1.6.0 and D3 (100 atoms): 685 s on 16 vCPUs (AMD EPYC).", "r²SCAN+rVV10 first steps from several poses in the DFT code, 3 runs (100 atoms): 654 to 1,562 s each on 8 vCPUs (Intel Xeon).", "r²SCAN+rVV10 relaxation, 4 runs (100 atoms): 275 to 459 s each on 8 vCPUs (Intel Xeon).", "r²SCAN+rVV10 forces at displaced structures, for vibrations, in the DFT code (100 atoms): 5,039 s on 8 vCPUs (Intel Xeon).", "r²SCAN+rVV10 single point, 3 runs (100 atoms): 325 to 532 s each on 16 vCPUs (AMD EPYC).", "rev-vdW-DF2 relaxation (100 atoms): 411 s on 8 vCPUs (Intel Xeon).", "rev-vdW-DF2 single point (100 atoms): 94 s on 16 vCPUs (AMD EPYC).", "vdW-DF2 relaxation (100 atoms): 926 s on 8 vCPUs (AMD EPYC).", "vdW-DF2 single point (100 atoms): 447 s on 16 vCPUs (Intel Xeon)."]}